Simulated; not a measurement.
{"formula": "Cu2GaAlS4", "space_group": "I-42m", "property": "phonon spectrum", "method": {"name": "harmonic phonons by finite displacements in r²SCAN", "program": "The DFT code for the forces and phonopy 4.13 for the interpolation, with our own scripts for the force constants and sums", "known_error": "In our tests of r²SCAN on insulators without moments, the highest optical frequency at Γ, without any longitudinal shift, was typically 1.3% from the measured one (91 crystals) and the entropy at 298 K 1.2% (62), with nine in ten within about 6 and 4%, but one soft polar mode was 30% too low."}, "notes": ["The force constants are from frozen waves at 4 distinct wavevectors, on a superlattice that is at least 10 Å across.", "The LO–TO splitting is from Born charges and ε∞ found by perturbation theory with r²SCAN.", "The optical frequencies at Γ are without the shift of the longitudinal modes.", "The sums over the modes are given whether or not the crystal survives to each temperature, and leave out anharmonicity and thermal expansion.", "An instability between the calculated wavevectors could be missed, as could a weak one to a uniform strain.", "The Debye temperature is that of a Debye spectrum with the same mean frequency, and can lie far from the usual one, which rests on the sound waves.", "The dispersion's lines are in the reciprocal axes of the conventional cell, and run from Γ up to the wave that doubles the primitive cell. A point with * is interpolated, which is least sure for the lowest branches, and can make a real mode imaginary. At ζ = 0 the longitudinal modes have their shift for that direction.", "Wavevectors q are in the reciprocal axes of the conventional cell.", "The remaining notes are on the crystal's structure and ground state.", "r²SCAN puts Cu's and Ag's filled d levels too high, so such a compound's gap is typically 0.6 to 1.1 eV too narrow, and can close."], "structure": {"cell": {"a": 5.249, "c": 10.704}, "sites": [["Cu", "4d", 0, 0.5, 0.25], ["Ga", "2a", 0, 0, 0], ["Al", "2b", 0, 0, 0.5], ["S", "8i", 0.2478, 0.2478, 0.3749]], "relaxed_in": "r²SCAN", "starting_structure": "a calculated one from the Alexandria database"}, "values": {"has_imaginary_modes": false, "highest_frequency_cm-1": 468, "optical_frequencies_at_gamma_cm-1": [92, 93, 93, 113, 113, 138, 179, 218, 218, 262, 262, 292, 324, 331, 333, 333, 346, 353, 416, 416, 447], "highest_longitudinal_frequency_at_gamma_cm-1": 467, "frequencies_at_zone_boundary_cm-1": {"q = (1/2, 1/2, 0)": [63, 70, 77, 78, 83, 98, 104, 110, 159, 188, 214, 214, 257, 261, 311, 315, 320, 330, 338, 345, 366, 419, 421, 455], "q = (0, 0, 1)": [71, 71, 76, 88, 88, 106, 106, 119, 126, 175, 224, 224, 262, 262, 296, 308, 324, 330, 330, 354, 357, 419, 419, 468], "q = (1/2, 0, 1/2)": [76, 79, 80, 84, 102, 106, 131, 135, 155, 188, 200, 205, 279, 282, 296, 298, 313, 325, 328, 351, 359, 426, 433, 447]}, "dispersion_cm-1": {"(ζ, 0, 0)": {"ζ = 0": [0, 0, 0, 92, 93, 95, 113, 113, 138, 179, 218, 221, 262, 271, 292, 324, 331, 333, 343, 346, 353, 416, 447, 451], "ζ = 1/4*": [50, 55, 77, 89, 99, 105, 112, 116, 138, 181, 212, 213, 269, 279, 288, 316, 325, 331, 337, 351, 352, 420, 439, 451], "ζ = 1/2*": [72, 78, 82, 87, 101, 105, 130, 137, 153, 188, 200, 205, 277, 284, 295, 298, 314, 325, 327, 350, 360, 426, 433, 447], "ζ = 3/4*": [70, 75, 78, 96, 97, 106, 114, 127, 141, 177, 218, 218, 267, 273, 294, 309, 317, 324, 329, 353, 358, 421, 432, 454], "ζ = 1": [71, 71, 76, 88, 88, 106, 106, 119, 126, 175, 224, 224, 262, 262, 296, 308, 324, 330, 330, 354, 357, 419, 419, 468]}, "(ζ, ζ, 0)": {"ζ = 0": [0, 0, 0, 92, 93, 95, 113, 113, 138, 179, 218, 221, 262, 271, 292, 324, 331, 333, 343, 346, 353, 416, 447, 451], "ζ = 1/8*": [27, 41, 63, 90, 95, 104, 110, 113, 138, 180, 213, 218, 262, 278, 289, 321, 326, 334, 339, 347, 357, 417, 442, 452], "ζ = 1/4*": [49, 75, 84, 94, 94, 97, 103, 128, 145, 186, 197, 218, 262, 278, 294, 316, 320, 331, 336, 351, 357, 419, 437, 449], "ζ = 3/8*": [63, 73, 82, 83, 97, 100, 106, 106, 157, 187, 206, 216, 261, 264, 309, 312, 320, 328, 337, 350, 361, 421, 426, 451], "ζ = 1/2": [63, 70, 77, 78, 83, 98, 104, 110, 159, 188, 214, 214, 257, 261, 311, 315, 320, 330, 338, 345, 366, 419, 421, 455]}, "(0, 0, ζ)": {"ζ = 0": [0, 0, 0, 92, 93, 93, 113, 113, 138, 180, 218, 218, 262, 262, 292, 324, 331, 333, 333, 346, 366, 416, 416, 467], "ζ = 1/4*": [27, 27, 42, 90, 93, 93, 112, 112, 137, 180, 219, 219, 262, 262, 293, 324, 329, 333, 333, 344, 366, 416, 416, 467], "ζ = 1/2*": [49, 49, 80, 84, 92, 92, 109, 109, 132, 179, 221, 221, 262, 262, 294, 322, 324, 332, 332, 344, 366, 417, 417, 468], "ζ = 3/4*": [65, 65, 79, 90, 90, 107, 107, 108, 127, 176, 223, 223, 262, 262, 295, 313, 324, 331, 331, 349, 362, 418, 418, 468], "ζ = 1": [71, 71, 76, 88, 88, 106, 106, 119, 126, 175, 224, 224, 262, 262, 296, 308, 324, 330, 330, 354, 357, 419, 419, 468]}}, "density_of_states": {"bin_width_cm-1": 25, "percent_of_modes": [0, 1, 7, 14, 10, 5, 2, 4, 8, 0, 6, 6, 10, 10, 6, 0, 4, 6, 2]}, "mean_frequency_cm-1": 235, "mean_frequency_by_element_cm-1": {"Cu": 120, "Ga": 178, "Al": 322, "S": 284}, "debye_temperature_of_the_mean_frequency_K": 450, "widest_gap_cm-1": 44, "branch_groups": [{"branches": 9, "range_cm-1": [0, 159], "kinetic_energy_percent": {"Cu": 54, "Ga": 22, "S": 19}}, {"branches": 1, "range_cm-1": [175, 188], "kinetic_energy_percent": {"S": 39, "Cu": 32, "Al": 25}}, {"branches": 2, "range_cm-1": [196, 224], "kinetic_energy_percent": {"S": 44, "Al": 27, "Cu": 15, "Ga": 14}}, {"branches": 9, "range_cm-1": [257, 372], "kinetic_energy_percent": {"S": 85}}, {"branches": 3, "range_cm-1": [416, 468], "kinetic_energy_percent": {"Al": 56, "S": 43}}], "zero_point_energy_meV_per_atom": 43.6, "vibrational_free_energy_meV_per_atom": {"50 K": 43, "100 K": 40, "200 K": 25, "298 K": 1, "600 K": -114, "1000 K": -324}, "vibrational_entropy_J_per_K_mol_atoms": {"50 K": 2.7, "100 K": 8.6, "200 K": 19.5, "298 K": 27.8, "600 K": 44.1, "1000 K": 56.5}, "isochoric_heat_capacity_J_per_K_mol_atoms": {"50 K": 5.5, "100 K": 11.9, "200 K": 19.2, "298 K": 22.0, "600 K": 24.1, "1000 K": 24.6}, "isochoric_specific_heat_at_298_K_J_per_g_K": 0.499, "mean_on_site_force_constant_N_per_m": {"Cu": 69, "Ga": 172, "Al": 193, "S": 171}, "rms_displacement_along_one_axis_at_298_K_Å": {"Cu": 0.117, "Ga": 0.089, "Al": 0.088, "S": 0.087}, "rms_displacement_along_one_axis_at_0_K_Å": {"Cu": 0.052, "Ga": 0.043, "Al": 0.051, "S": 0.049}, "rms_displacement_by_axis_at_298_K_Å": {"Cu": {"c": 0.116, "perpendicular to c": 0.118}, "Ga": {"c": 0.09, "perpendicular to c": 0.088}, "Al": {"c": 0.09, "perpendicular to c": 0.086}, "S": {"c": 0.085, "perpendicular to c": 0.088}}}, "ground_state": {"method": "r²SCAN", "program": "dft", "energy_above_hull_meV_per_atom": 13, "magnetic_order": "none"}, "notes_on_the_results": {"notes": ["The zone's boundary is listed only where a wave doubles the cell. The softest mode there has 79% of its kinetic energy on Cu and 21% on S, and moves the atoms mostly perpendicular to c. Cu moves furthest.", "The remaining notes are on the crystal's structure and ground state.", "Another structure of this formula, one from the Materials Project in space group I-4, lies 11 meV per atom below the crystal."]}, "run_times": {"this_property": ["r²SCAN single point, 11 runs (8 atoms, 6×6×6 k-mesh): 18 to 34 s each on 4 vCPUs (AMD EPYC), summing to 5.0 min.", "r²SCAN single point, 24 runs (16 atoms, 108 k-points): 11 to 30 s each on 16 vCPUs (AMD EPYC), summing to 6.4 min.", "r²SCAN DFPT permittivity and Born charges with their ground state (8 atoms, 147 k-points, further k-points of its own for the field's response): 22 s on 16 vCPUs (AMD EPYC).", "phonopy, phonon spectrum and thermal properties from given force constants (8 atoms): 3 s on 4 vCPUs (AMD EPYC).", "phonopy, phonon density of states from given force constants (8 atoms): 2 s on 4 vCPUs (AMD EPYC).", "phonopy, phonon dispersion from given force constants (8 atoms): 2 s on 4 vCPUs (AMD EPYC).", "Together these used 2.2 vCPU-hours."]}}